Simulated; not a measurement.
{"formula": "AuIn2", "space_group": "Fm-3m", "property": "the elastic constants, and the bulk, shear and Young's moduli, in a hybrid", "method": {"name": "small strains in a hybrid, starting from the crystal as relaxed in r²SCAN0", "program": "dft", "run_in": "r²SCAN0", "as_run": ["The DFT code strained the relaxed crystal in r²SCAN0. Its stresses are corrected for a coarse k-mesh by runs of r²SCAN. r²SCAN has next to no gap there, so that correction is rough. With unscreened exchange a metal's shear constants may be further off."], "in_general": "The crystal is strained slightly along each independent direction, in the hybrid that relaxed it and its own magnetic order. Each cell's atoms are relaxed on a coarse k-mesh, and r²SCAN's change of stress on a fine one corrects for that, except in a magnetic or correlated insulator, or where a strain nearly closes r²SCAN's gap. The moduli are Hill's means at 0 K. The DFT code relaxes the crystal and each strained cell's atoms, and gives the stresses. Our own scripts combine them and fit the constants."}, "caution": "Some of these results are doubtful; see the notes after them.", "values": {"bulk_modulus_in_GPa": 74, "shear_modulus_in_GPa": 26, "Young's_modulus_in_GPa": 70}, "structure": {"cell": {"a": 6.51}, "sites": [["Au", "4a", 0, 0, 0], ["In", "8c", 0.25, 0.25, 0.25]], "relaxed_in": "r²SCAN0", "starting_structure": "a measured one from the Crystallography Open Database"}, "notes_on_the_results": {"notes": ["The DFT code strained the relaxed crystal in r²SCAN0. Its stresses are corrected for a coarse k-mesh by runs of r²SCAN. r²SCAN has next to no gap there, so that correction is rough. With unscreened exchange a metal's shear constants may be further off.", "Elastic constants in GPa (atoms relaxed under strains of about 2%): C₁₁ = 101, C₁₂ = 60.3, C₄₄ = 31.0.", "A polycrystal, by Hill's mean: bulk modulus 73.8 GPa, shear modulus 26.1 GPa, Young's modulus 70.2 GPa, Poisson's ratio 0.34.", "With 512 k-points on the coarse mesh in place of 343, the bulk and shear moduli are 79.7 and 28.5 GPa, and single strains' stiffnesses move by up to 18%.", "Held at the hybrid's lattice and not its own, and with its atoms relaxed, r²SCAN gives a bulk modulus of 82.0 GPa and a shear modulus of 23.7 GPa."], "on_the_method": {"caveats": ["With 512 k-points on the coarse mesh in place of 343, the bulk and shear moduli are 79.7 and 28.5 GPa, and single strains' stiffnesses move by up to 18%."]}}, "run_times": {"this_calculation": ["r²SCAN relaxation in a fixed cell for the elastic constants (3 atoms, 16×16×16 k-mesh, 1 step): 10 s on 4 vCPUs (AMD EPYC).", "r²SCAN relaxation in a fixed cell for the elastic constants, 2 runs (3 atoms, 16×16×16 k-mesh, 3 steps): 35 to 36 s each on 16 vCPUs (AMD EPYC).", "r²SCAN0 relaxation in a fixed cell for the elastic constants, 2 runs (3 atoms, 7×7×7 k-mesh): 52 s (1 step) and 2.8 min (3 steps) on 16 vCPUs.", "r²SCAN single point for the elastic constants, 6 runs (3 atoms): from 4 s (8×8×8 k-mesh) to 29 s (16×16×16 k-mesh) on 4 vCPUs, summing to 76 s.", "r²SCAN0 single point for the elastic constants, 2 runs (3 atoms, 8×8×8 k-mesh): 46 to 90 s each on 16 vCPUs (Intel Xeon).", "Together these used 2.0 vCPU-hours."]}}